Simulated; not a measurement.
{"formula": "Pt2SbS6", "space_group": "C2/m", "property": "optical response and colour of a metal", "method": {"name": "r²SCAN+rVV10", "program": "dft", "known_error": "In our tests on 21 metals, its reflectance near 633 nm missed the measured one by 4 percentage points in the median, but by 19 to 28 in copper, TiN and AuAl₂, and in an earlier test by 38 in VN."}, "notes": ["The spectrum is that of independent particles, without local fields or spin–orbit coupling. The free electrons' damping isn't calculated, but taken as 0.1 eV. The transitions between bands are smeared by 0.1 eV, and their lifetimes, which would smooth peaks and dips, are left out.", "A reflectance is a flat surface's at normal incidence, and the colour is that of its mirror reflection in daylight. They and ε are means over polarisations. The film is free-standing and has that mean ε, and the sunlight is AM1.5G. The sphere is far smaller than the wavelength, and a value for a range is a mean over photon energy.", "Local fields would change ε most for light polarised perpendicular to its layers.", "The lowest plasmon is taken as the first energy at which ε₁ rises through zero with an ε₂ under 2, or under 5 if that zero is sharp. The strongest peak of energy loss can lie far higher. Over 8 eV ε₁ often grazes zero, so the plasmon can be many eV wide, and another zero could have counted. Its energy hasn't been tested against measurement."], "structure": {"cell": {"a": 11.386, "b": 3.563, "c": 10.064, "beta": 113.82}, "sites": [["Pt", "4i", 0.3299, 0, 0.6618], ["Sb", "2a", 0, 0, 0], ["S", "4i", 0.0153, 0, 0.2683], ["S", "4i", 0.3225, 0, 0.4224], ["S", "4i", 0.3174, 0, 0.8939]], "relaxed_in": "r²SCAN+rVV10", "starting_structure": "a calculated one from the Alexandria database"}, "values": {"unscreened_plasma_energy_of_free_electrons_eV": 1.26, "least_unscreened_plasma_energy_over_polarisations_eV": 0.67, "polarisation_of_plasmon_and_onset": "in the direction in which the crystal conducts best", "lowest_plasmon_eV": 20.71, "interband_onset_eV": null, "reflectance_percent": {"450 nm": 46, "550 nm": 40, "633 nm": 38, "650 nm": 37}, "permittivity_at_633_nm": {"ε1": 17, "ε2": 5.0}, "interband_ε2": {"0.5 eV": 6.3, "0.75 eV": 5.5, "1 eV": 4.5, "1.25 eV": 2.5, "1.5 eV": 2.8, "2 eV": 5.7, "3 eV": 19, "5 eV": 8.5}, "colour_CIELAB": {"L*": 69, "a*": 0, "b*": -6, "C*": 6}, "sunlight_absorbed_by_an_opaque_piece_percent": 63, "daylight_through_a_10_nm_film_percent": 37, "width_of_hyperbolic_range_eV": 0.0, "absorption_of_a_small_sphere_in_water_um2_per_um3": {"400 to 700 nm": 5.8, "700 to 1350 nm": 1.9}, "mean_interband_ε2_from_800_to_2500_nm": 4.1}, "ground_state": {"method": "r²SCAN+rVV10", "program": "dft", "energy_above_hull_meV_per_atom": 50, "magnetic_order": "none"}, "notes_on_the_results": {"notes": ["The free electrons' plasma energy is 1.26 eV (1.8 along b, 1.0 along c and 0.7 perpendicular to the bc plane). The plasmon is given for light polarised in the direction in which the crystal conducts best. That polarisation's ε₁ first rises through zero at 0.36 eV, but with an ε₂ of 11 that is too damped to count as a plasmon. The lowest zero that is sharp, or has little loss, is the plasmon at 20.71 eV.", "Up to 8 eV, the mean ε₂ of the transitions between bands has local peaks of 5.8 at 0.6 eV, 20 at 3.1 eV, 8.9 at 5.2 eV and 6.9 at 7.4 eV. For light polarised in the direction in which the crystal conducts best, the ε₂ of the transitions between bands is already over 1 at 0.3 eV, the lowest energy that is looked at, so no onset is given. A clear window, in which it stays under 1 just above the plasmon, is looked for only where the plasmon lies under 5 eV.", "At 633 nm, depending on the polarisation, the reflectance runs from 35 to 41%, a contrast of 6 points.", "Between 0.5 and 5 eV, a small sphere of it in water absorbs with its most prominent peak at 0.98 eV, where its cross-section for each volume is 3.0 μm² per μm³ and ε is 7.9 + 6.7i for the polarisation that absorbs most. By 5 eV that cross-section has risen further, to 42. The sphere's plasmon needs ε₁ near −3.5 and a small ε₂.", "From 5.08 eV to 7.12 eV, ε₁ is negative for one polarisation and positive for another, and that is the widest of several such stretches. But to count as hyperbolic it has to be larger in size than ε₂ in both, and no such range is 0.05 eV wide. Within that stretch it comes nearest at 6.12 eV, where ε is −2.4 + 6.6i at 46° from c and 2.3 + 7.2i at 22° from a."]}, "run_times": {"this_property": ["r²SCAN+rVV10 single point with independent-particle optics (9 atoms, 384 k-points, 108 bands, k·p interpolation between the k-points): 30 s on 16 vCPUs (AMD EPYC)."]}}